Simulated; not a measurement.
{"formula": "Sr2CoTaO6", "space_group": "C2/m", "property": "magnetic ground state among collinear orders", "method": {"name": "r²SCAN+U (U = 2.3 eV on Co)", "program": "dft", "known_error": "On oxides and halides with a U in our tests, it told rightly whether a magnet has a net moment or is an antiferromagnet in 158 of 184, missed measured ordered moments by 0.3 μB on average, and gave an order to 10 of 11 that really have none. Its competing phases and elements may have used any of our builds. Put on one zero, their energies agreed within 0.13 meV per atom in nine of ten, but about one magnetic run in fifty ended in another state."}, "notes": ["The values leave out spin–orbit coupling.", "In a compound of low-spin Fe, Co or Ni without moments, the gap in r²SCAN+U can be too wide as well as too narrow."], "structure": {"cell": {"a": 9.52, "b": 5.497, "c": 5.496, "beta": 125.26}, "sites": [["Sr", "4i", 0.25, 0, 0.75], ["Co", "2a", 0, 0, 0], ["Ta", "2d", 0, 0.5, 0.5], ["O", "4i", 0.2464, 0, 0.2436], ["O", "8j", 0.0014, 0.2464, 0.2479]], "relaxed_in": "r²SCAN+U (U = 2.3 eV on Co)", "starting_structure": "a calculated one from the Alexandria database"}, "values": {"magnetic_order": "none", "kind_of_order_is_decided_in_this_method": true, "net_moment_μB_per_formula_unit": 0.0}, "ground_state": {"method": "r²SCAN+U", "program": "dft", "energy_above_hull_meV_per_atom": 0}, "notes_on_the_results": {"notes": ["The crystal's structure is within 0.1 Å of space group Fm-3m.", "The crystal's relaxation began in space group C2 with 40 atoms in the primitive cell, and ended within 0.03 Å of the higher symmetry of space group C2/m.", "This is the lowest state found from six collinear starts. With the two compared states relaxed and with the full k-points, this state lies 177 meV per Co below parallel spins. Of the final runs with clear moments, the lowest is antiferromagnetic, with moments of up to 3.0 μB, and lies 144 meV per Co above the ground state.", "A run that starts from free atoms' orbitals, with high parallel spins, ends instead in another insulating state with moments of 3.0 μB. That lies 50 meV per atom above the lowest state that a search of the orbitals finds, with both on a starting guess that a learned potential had relaxed and DFT hadn't."]}}